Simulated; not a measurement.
{"series": "The Nb–Pt system: Hall coefficients", "what_changes": "the structure, and the share of Pt where the formulas differ", "about": "These values are gathered from the members' own records, and the series may have further members that aren't given here. A pair of members is compared in the methods that have both. The methods disagree on it if two put it in opposite orders, each by more than any stated margin, and it's otherwise too close to tell if one is within that margin. Signs are counted likewise. A percentage is null where the mean size is within the margin. Agreement between methods doesn't show that they're right.", "quantities": [{"quantity": "the mean weak-field Hall coefficient at 295 K, for equal mean free paths, in 1e-10 m³/C", "methods_and_checks": ["Plane-wave PAW DFT, on perfect crystals at zero pressure, some of which may really be disordered, or stable only at another pressure or temperature. The main method is r²SCAN. Every method takes the main one's 0 K lattice. The transport is semiclassical, and the scattering isn't calculated: all states are assumed to have equal paths. The mean is a third of the Hall tensor's trace, and is negative for electrons. Our Hall coefficients missed their lab check, which was fixed beforehand for equal paths. In 15 nonmagnetic compounds at room temperature, two of them silicides and none an aluminide, the main method's differed from the measured ones by a median 59%, with one sign wrong, and 5 of 14 elements' signs were wrong too. For equal times the compounds' differed by 57%, with no sign wrong. With the phonons' own scattering they differed by 39%, with no sign wrong, in the 14 that gave a value. Most of the measurements are of films or were read off figures, and three doubtful ones were left out. Other studies of three of our worst misses, which we looked for only afterwards, differ from those used by up to tenfold and lie nearer to ours, so these figures may overstate our errors up to twofold."], "members": [{"member": "Nb3Pt (Pm-3n)", "note": "In HSE06 the program warned of a possible lower state, with a gap or unpaired spins, though true metals can get that warning too. None was searched for. Its lattice has imaginary harmonic phonons at 295 K in r²SCAN, of up to 4.3i meV. Whether the real crystal keeps this structure wasn't calculated. In r²SCAN the program warned that its phonons hadn't converged with their meshes. The mean Hall coefficient's sign depends on the scattering: r²SCAN's for equal paths is the opposite of that for equal times, and so may be wrong. In r²SCAN its bands' parts of the mean Hall coefficient for equal paths nearly cancel, so unequal scattering could change even its sign. In LAK and HSE06 the Hall tensor's terms change sharply with energy, which our row of energies may not resolve, so at 295 K it may be 10% off or more.", "r²SCAN": -1.57, "PBEsol": -1.92, "LAK": -0.984, "HSE06": -0.01, "r²SCAN with spin–orbit coupling": 0.312}, {"member": "NbPt3 (P2_1/m)", "note": "In HSE06 the program warned of a possible lower state, with a gap or unpaired spins, though true metals can get that warning too. None was searched for. The mean Hall coefficient's sign depends on the scattering: r²SCAN's for equal paths is the opposite of that for equal times, and so may be wrong. In r²SCAN its ρλ differs 2.4-fold between directions, so a polycrystal's Hall coefficient can lie far from this mean.", "r²SCAN": -3.94, "PBEsol": -4.4, "LAK": -3.84, "HSE06": -4.45, "r²SCAN with spin–orbit coupling": -4.52}, {"member": "NbPt3 (Pmmn)", "note": "In HSE06 the program warned of a possible lower state, with a gap or unpaired spins, though true metals can get that warning too. None was searched for. In r²SCAN its ρλ differs 2.2-fold between directions, so a polycrystal's Hall coefficient can lie far from this mean.", "r²SCAN": 3.03, "PBEsol": 3.02, "LAK": 2.92, "HSE06": 3.72, "r²SCAN with spin–orbit coupling": 3.21}], "agreement": {"margin": 0.05, "all methods": {"on_each_member's_sign": {"agree": 2, "disagree": 1}, "on_each_pair's_order": {"agree": 3, "disagree": 0}}, "PBEsol against r²SCAN": {"on_each_member's_sign": {"agree": 3, "disagree": 0}, "on_each_pair's_order": {"agree": 3, "disagree": 0}, "mean_difference": -0.273, "mean_absolute_difference_as_percent_of_the_mean_size": 9.6, "mean_absolute_difference_in_changes_between_members_as_percent_of_their_mean_size": 6.5}, "LAK against r²SCAN": {"on_each_member's_sign": {"agree": 3, "disagree": 0}, "on_each_pair's_order": {"agree": 3, "disagree": 0}, "mean_difference": 0.192, "mean_absolute_difference_as_percent_of_the_mean_size": 9.3, "mean_absolute_difference_in_changes_between_members_as_percent_of_their_mean_size": 10.0}, "HSE06 against r²SCAN": {"on_each_member's_sign": {"agree": 2, "disagree": 0, "too_close_to_tell": 1}, "on_each_pair's_order": {"agree": 3, "disagree": 0}, "mean_difference": 0.58, "mean_absolute_difference_as_percent_of_the_mean_size": 32.3, "mean_absolute_difference_in_changes_between_members_as_percent_of_their_mean_size": 29.7}, "r²SCAN with spin–orbit coupling against r²SCAN": {"on_each_member's_sign": {"agree": 2, "disagree": 1}, "on_each_pair's_order": {"agree": 3, "disagree": 0}, "mean_difference": 0.494, "mean_absolute_difference_as_percent_of_the_mean_size": 30.9, "mean_absolute_difference_in_changes_between_members_as_percent_of_their_mean_size": 35.3}}}, {"quantity": "the mean weak-field Hall coefficient at 295 K, for equal relaxation times, in 1e-10 m³/C", "methods_and_checks": ["Plane-wave PAW DFT, on perfect crystals at zero pressure, some of which may really be disordered, or stable only at another pressure or temperature. The main method is r²SCAN. Every method takes the main one's 0 K lattice. The transport is semiclassical, and the scattering isn't calculated: all states are assumed to have equal times. The mean is a third of the Hall tensor's trace, and is negative for electrons. Our Hall coefficients missed their lab check, which was fixed beforehand for equal paths. In 15 nonmagnetic compounds at room temperature, two of them silicides and none an aluminide, the main method's differed from the measured ones by a median 59%, with one sign wrong, and 5 of 14 elements' signs were wrong too. For equal times the compounds' differed by 57%, with no sign wrong. With the phonons' own scattering they differed by 39%, with no sign wrong, in the 14 that gave a value. Most of the measurements are of films or were read off figures, and three doubtful ones were left out. Other studies of three of our worst misses, which we looked for only afterwards, differ from those used by up to tenfold and lie nearer to ours, so these figures may overstate our errors up to twofold."], "members": [{"member": "Nb3Pt (Pm-3n)", "note": "In HSE06 the program warned of a possible lower state, with a gap or unpaired spins, though true metals can get that warning too. None was searched for. Its lattice has imaginary harmonic phonons at 295 K in r²SCAN, of up to 4.3i meV. Whether the real crystal keeps this structure wasn't calculated. In r²SCAN the program warned that its phonons hadn't converged with their meshes. The mean Hall coefficient's sign depends on the scattering: r²SCAN's for equal paths is the opposite of that for equal times, and so may be wrong. In r²SCAN its bands' parts of the mean Hall coefficient for equal paths nearly cancel, so unequal scattering could change even its sign. In LAK and HSE06 the Hall tensor's terms change sharply with energy, which our row of energies may not resolve, so at 295 K it may be 10% off or more.", "r²SCAN": 3.35, "PBEsol": 2.69, "LAK": 2.89, "HSE06": 3.87, "r²SCAN with spin–orbit coupling": 6.35}, {"member": "NbPt3 (P2_1/m)", "note": "In HSE06 the program warned of a possible lower state, with a gap or unpaired spins, though true metals can get that warning too. None was searched for. The mean Hall coefficient's sign depends on the scattering: r²SCAN's for equal paths is the opposite of that for equal times, and so may be wrong. In r²SCAN its ρλ differs 2.4-fold between directions, so a polycrystal's Hall coefficient can lie far from this mean.", "r²SCAN": 2.07, "PBEsol": 1.34, "LAK": 1.99, "HSE06": 1.6, "r²SCAN with spin–orbit coupling": -0.346}, {"member": "NbPt3 (Pmmn)", "note": "In HSE06 the program warned of a possible lower state, with a gap or unpaired spins, though true metals can get that warning too. None was searched for. In r²SCAN its ρλ differs 2.2-fold between directions, so a polycrystal's Hall coefficient can lie far from this mean.", "r²SCAN": 5.79, "PBEsol": 5.72, "LAK": 5.68, "HSE06": 6.05, "r²SCAN with spin–orbit coupling": 7.15}], "agreement": {"margin": 0.05, "all methods": {"on_each_member's_sign": {"agree": 2, "disagree": 1}, "on_each_pair's_order": {"agree": 3, "disagree": 0}}, "PBEsol against r²SCAN": {"on_each_member's_sign": {"agree": 3, "disagree": 0}, "on_each_pair's_order": {"agree": 3, "disagree": 0}, "mean_difference": -0.487, "mean_absolute_difference_as_percent_of_the_mean_size": 13.0, "mean_absolute_difference_in_changes_between_members_as_percent_of_their_mean_size": 17.7}, "LAK against r²SCAN": {"on_each_member's_sign": {"agree": 3, "disagree": 0}, "on_each_pair's_order": {"agree": 3, "disagree": 0}, "mean_difference": -0.217, "mean_absolute_difference_as_percent_of_the_mean_size": 5.8, "mean_absolute_difference_in_changes_between_members_as_percent_of_their_mean_size": 10.2}, "HSE06 against r²SCAN": {"on_each_member's_sign": {"agree": 3, "disagree": 0}, "on_each_pair's_order": {"agree": 3, "disagree": 0}, "mean_difference": 0.103, "mean_absolute_difference_as_percent_of_the_mean_size": 11.2, "mean_absolute_difference_in_changes_between_members_as_percent_of_their_mean_size": 26.6}, "r²SCAN with spin–orbit coupling against r²SCAN": {"on_each_member's_sign": {"agree": 2, "disagree": 1}, "on_each_pair's_order": {"agree": 3, "disagree": 0}, "mean_difference": 0.648, "mean_absolute_difference_as_percent_of_the_mean_size": 60.4, "mean_absolute_difference_in_changes_between_members_as_percent_of_their_mean_size": 145.6}}}, {"quantity": "the transverse magnetoresistance at 295 K, in 10 T and for a path of 10 nm, in %", "methods_and_checks": ["Plane-wave PAW DFT, on perfect crystals at zero pressure, some of which may really be disordered, or stable only at another pressure or temperature. The main method is r²SCAN. Every method takes the main one's 0 K lattice. The transport is semiclassical, and the scattering isn't calculated: all states are assumed to have equal paths. It's a mean over three axes at right angles, and has no lab check."], "members": [{"member": "Nb3Pt (Pm-3n)", "note": "In HSE06 the program warned of a possible lower state, with a gap or unpaired spins, though true metals can get that warning too. None was searched for. Its lattice has imaginary harmonic phonons at 295 K in r²SCAN, of up to 4.3i meV. Whether the real crystal keeps this structure wasn't calculated. In r²SCAN the program warned that its phonons hadn't converged with their meshes.", "r²SCAN": 4.0, "PBEsol": 4.2, "LAK": 3.4, "HSE06": 2.8, "r²SCAN with spin–orbit coupling": 2.9}, {"member": "NbPt3 (P2_1/m)", "note": "In HSE06 the program warned of a possible lower state, with a gap or unpaired spins, though true metals can get that warning too. None was searched for.", "r²SCAN": 1.7, "PBEsol": 1.8, "LAK": 1.6, "HSE06": 1.6, "r²SCAN with spin–orbit coupling": 1.4}, {"member": "NbPt3 (Pmmn)", "note": "In HSE06 the program warned of a possible lower state, with a gap or unpaired spins, though true metals can get that warning too. None was searched for.", "r²SCAN": 1.3, "PBEsol": 1.3, "LAK": 1.3, "HSE06": 1.3, "r²SCAN with spin–orbit coupling": 1.5}], "agreement": {"margin": 0.01, "all methods": {"on_each_member's_sign": {"agree": 3, "disagree": 0}, "on_each_pair's_order": {"agree": 2, "disagree": 1}}, "PBEsol against r²SCAN": {"on_each_member's_sign": {"agree": 3, "disagree": 0}, "on_each_pair's_order": {"agree": 3, "disagree": 0}, "mean_difference": 0.1, "mean_absolute_difference_as_percent_of_the_mean_size": 4.3, "mean_absolute_difference_in_changes_between_members_as_percent_of_their_mean_size": 7.4}, "LAK against r²SCAN": {"on_each_member's_sign": {"agree": 3, "disagree": 0}, "on_each_pair's_order": {"agree": 3, "disagree": 0}, "mean_difference": -0.233, "mean_absolute_difference_as_percent_of_the_mean_size": 10.0, "mean_absolute_difference_in_changes_between_members_as_percent_of_their_mean_size": 22.2}, "HSE06 against r²SCAN": {"on_each_member's_sign": {"agree": 3, "disagree": 0}, "on_each_pair's_order": {"agree": 3, "disagree": 0}, "mean_difference": -0.433, "mean_absolute_difference_as_percent_of_the_mean_size": 18.6, "mean_absolute_difference_in_changes_between_members_as_percent_of_their_mean_size": 44.4}, "r²SCAN with spin–orbit coupling against r²SCAN": {"on_each_member's_sign": {"agree": 3, "disagree": 0}, "on_each_pair's_order": {"agree": 2, "disagree": 1}, "mean_difference": -0.4, "mean_absolute_difference_as_percent_of_the_mean_size": 22.9, "mean_absolute_difference_in_changes_between_members_as_percent_of_their_mean_size": 48.1}}}]}